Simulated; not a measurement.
{"formula": "Hg", "space_group": "Cmmm", "property": "optical response and colour of a metal", "method": {"name": "r²SCAN", "program": "dft", "known_error": "In our tests on 21 metals, its reflectance near 633 nm missed the measured one by 4 percentage points in the median, but by 19 to 28 in copper, TiN and AuAl₂, and in an earlier test by 38 in VN."}, "notes": ["The spectrum is that of independent particles, without local fields or spin–orbit coupling. The free electrons' damping isn't calculated, but taken as 0.1 eV. The transitions between bands are smeared by 0.1 eV, and their lifetimes, which would smooth peaks and dips, are left out.", "A reflectance is a flat surface's at normal incidence, and the colour is that of its mirror reflection in daylight. They and ε are means over polarisations. The film is free-standing and has that mean ε, and the sunlight is AM1.5G. The sphere is far smaller than the wavelength, and a value for a range is a mean over photon energy. The dip is the lowest clear local minimum from 390 to 750 nm, and its place is only rough.", "The lowest plasmon is taken as the first energy at which ε₁ rises through zero with an ε₂ under 2, or under 5 if that zero is sharp. The strongest peak of energy loss can lie far higher."], "structure": {"cell": {"a": 3.214, "b": 5.521, "c": 2.971}, "sites": [["Hg", "2a", 0, 0, 0]], "relaxed_in": "r²SCAN", "starting_structure": "a calculated one from the Materials Project"}, "values": {"unscreened_plasma_energy_of_free_electrons_eV": 7.37, "least_unscreened_plasma_energy_over_polarisations_eV": 6.95, "polarisation_of_plasmon_and_onset": "along c", "lowest_plasmon_eV": 1.77, "interband_onset_eV": 1.93, "width_of_clear_window_above_plasmon_eV": 0.16, "reflectance_percent": {"450 nm": 64, "550 nm": 56, "633 nm": 43, "650 nm": 39}, "permittivity_at_633_nm": {"ε1": 12, "ε2": 14}, "dip_in_reflectance": {"wavelength_nm": 690, "reflectance_percent": 27}, "interband_ε2": {"0.5 eV": 0.0, "0.75 eV": 0.0, "1 eV": 0.0, "1.25 eV": 0.0, "1.5 eV": 0.11, "2 eV": 15, "3 eV": 15, "5 eV": 1.9}, "colour_CIELAB": {"L*": 79, "a*": -7, "b*": -8, "C*": 10}, "sunlight_absorbed_by_an_opaque_piece_percent": 32, "daylight_through_a_10_nm_film_percent": 17, "width_of_hyperbolic_range_eV": 0.17, "absorption_of_a_small_sphere_in_water_um2_per_um3": {"400 to 700 nm": 10, "700 to 1350 nm": 12}, "mean_interband_ε2_from_800_to_2500_nm": 0.01}, "ground_state": {"method": "r²SCAN", "program": "dft", "energy_above_hull_meV_per_atom": 0, "magnetic_order": "none"}, "notes_on_the_results": {"notes": ["The free electrons' plasma energy is 7.37 eV (6.9 along a, 7.0 along b and 8.1 along c). The plasmon is given for light polarised along c, where the crystal conducts best. With the transitions between bands, the lowest plasmon lies at 1.77 eV, where that polarisation's ε₁ rises through zero and ε₂, with the free electrons' part, is 1.2. By axis, the lowest plasmons are: 1.55 eV along a, 1.53 eV along b and 1.77 eV along c.", "Up to 8 eV, the mean ε₂ of the transitions between bands has a local peak of 34 at 2.4 eV. For light polarised along c, the ε₂ of the transitions between bands first reaches 1 at 1.93 eV. It stays under 1 from the plasmon up to 1.93 eV, which is a clear window of 0.16 eV.", "At 633 nm, by axis, ε is 12 + 19i along a, 10 + 21i along b and 13 + 2.6i along c. Depending on the polarisation, it reflects 48% along a, 50% along b and 32% along c, a contrast of 17 points by the unrounded values.", "Between 0.5 and 5 eV, a small sphere of it in water absorbs with its most prominent peak at 1.48 eV, where its cross-section for each volume is 64 μm² per μm³ and ε is −3.7 + 1.6i for the polarisation that absorbs most. By 5 eV that cross-section has risen further, to 288. The sphere's plasmon needs ε₁ near −3.5 and a small ε₂.", "From 1.57 eV to 1.74 eV the crystal is hyperbolic: ε₁ is negative for one polarisation and positive for another, and in both larger in size than ε₂. The loss matters least at 1.68 eV, where ε is 6.6 + 3.3i along a, 8.5 + 4.3i along b and −4.2 + 1.4i along c. Its lower end is set by the positive ε₁, and just beyond it ε is 1.4 + 1.8i along b. Its upper end is set by the negative ε₁, and just beyond it ε is −0.83 + 1.2i along c.", "The remaining notes are on the crystal's structure and ground state.", "The crystal's structure is within 0.1 Å of space group P6/mmm.", "The crystal's relaxation began in space group P2_1/c with 6 atoms in the primitive cell, and ended within 0.03 Å of the higher symmetry of space group Cmmm.", "The crystal's relaxation began from a learned potential's guess, far from the starting structure, from which it couldn't be completed."]}, "run_times": {"this_property": ["r²SCAN single point with independent-particle optics (1 atom, 2,200 k-points, 1,100-point k-mesh for the optics, 20 bands, k·p interpolation between the k-points): 26 s on 4 vCPUs (AMD EPYC)."]}}